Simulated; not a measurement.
{"formula": "AuIn2", "space_group": "Fm-3m", "property": "the elastic constants, and the bulk, shear and Young's moduli", "method": {"name": "small strains, starting from the crystal as relaxed in vdW-DF3-opt2", "program": "VASP 6.6.1", "run_in": "vdW-DF3-opt2", "as_run": ["VASP strained the relaxed crystal, in vdW-DF3-opt2."], "in_general": "The cell is strained slightly along each independent direction, its atoms are relaxed, and the elastic constants are read from the stresses, in the ground state's own method and magnetic order. The moduli are Hill's means for a dense polycrystal at 0 K. They say how a perfect crystal gives at first, and nothing of when it yields or breaks. Our DFT code, VASP or ABINIT gives the forces and stresses, and our own scripts fit the constants to them. Outside our DFT code they also relax the atoms, and they correct VASP's stress for its cutoff."}, "notes": ["VASP strained the relaxed crystal, in vdW-DF3-opt2."], "structure": {"cell": {"a": 6.626}, "sites": [["Au", "4a", 0, 0, 0], ["In", "8c", 0.25, 0.25, 0.25]], "relaxed_in": "vdW-DF3-opt2", "starting_structure": "a measured one from the Crystallography Open Database"}, "values": {"bulk_modulus_in_GPa": 60, "shear_modulus_in_GPa": 18, "Young's_modulus_in_GPa": 49}, "notes_on_the_results": {"notes": ["Elastic constants in GPa (atoms relaxed under strains of about 2%): C₁₁ = 82.0, C₁₂ = 48.3, C₄₄ = 19.0.", "A polycrystal, by Hill's mean: bulk modulus 59.5 GPa, shear modulus 18.1 GPa, Young's modulus 49.4 GPa, Poisson's ratio 0.36."]}, "run_times": {"this_calculation": ["The learned potential PET-OMat, finite-difference Hessian to precondition DFT's relaxation, 2 runs (3 atoms): 13 to 14 s each on 4 vCPUs (Intel Xeon).", "VASP, vdW-DF3-opt2 relaxation in a fixed cell for the elastic constants, 2 runs (3 atoms, 16×16×16 k-mesh): 5.4 min (2 steps) and 7.0 min (3 steps) on 16 vCPUs (Intel Xeon).", "Together these used 3.3 vCPU-hours."]}}